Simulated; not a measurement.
{"formula": "Rb3Ag2SrF9", "space_group": "C2/m", "property": "orbital make-up of the electronic states", "method": {"name": "r²SCAN, with Löwdin's projections of the states", "program": "our DFT code", "known_error": "In our tests on 61 crystals, our DFT code and VASP agreed within 0.05 eV on a centre and 1 point on a share nine times in ten, but another choice of orbitals often changes a share by 10 to 60% of itself, and typically moves a centre by 0.1 eV, or by 0.3 for an early metal's d and 0.7 for a metal's p."}, "notes": ["Our DFT code projects the states on free atoms' orbitals, made orthogonal by Löwdin's method, and our own script averages over energy, so counts and shares are approximate.", "A shell's centre is the mean energy of the middle 80% of its filled states, over all its element's atoms, and its marks are the means around their 10% and 90% points. Its count includes its share of the bonds, so a formally empty shell has one too.", "What a shell has below the lowest energy that is counted, as in the 2s bands of N, O and F, is left out, so its count can be short.", "Energies are from the valence-band top, and states are counted down to −12 eV, or −17 for Rb 4p. A shell may have gaps between its marks, so its centre is a mean and needn't be a level. Weight in a distant band can pull a mark far out, and the centre too.", "The shares of the highest filled and the lowest empty state are means over any states that are degenerate with them. Those within 0.3 eV can differ, since a flatter band nearby can outweigh that state.", "The rest of the states lies in shells that aren't named, such as most elements' outer s, or in no orbital, as between the atoms. Most metals' empty p shells aren't projected on, so their neighbours' counts and shares take in part of that weight.", "The empty d shell of Sr is projected on for the shares, and not for the counts.", "The d shell of Sr is wide enough to take in part of the neighbours' states, so its weight in the filled states can be too high.", "These states are calculated without spin–orbit coupling, which would split Rb 4p.", "The remaining notes are on the crystal's structure and ground state.", "r²SCAN can choose the wrong magnetic order, or give one to a crystal that really has none."], "caution": "The crystal's structure or ground state is in some doubt; see the notes after the results.", "structure": {"cell": {"a": 10.848, "b": 6.326, "c": 7.861, "beta": 90.87}, "sites": [["Rb", "2a", 0, 0, 0], ["Rb", "4i", 0.3349, 0, 0.3115], ["Ag", "4i", 0.3325, 0, 0.8445], ["Sr", "2c", 0, 0, 0.5], ["F", "2b", 0, 0.5, 0], ["F", "4e", 0.25, 0.25, 0], ["F", "4i", 0.1644, 0, 0.6967], ["F", "8j", 0.0902, 0.2554, 0.3246]], "relaxed_in": "r²SCAN", "starting_structure": "a calculated one from the Alexandria database"}, "values": {"filled_shells": {"Rb 4p": {"electrons_per_atom": 6.0, "centre_eV": -9.5, "lower_mark_eV": -9.6, "upper_mark_eV": -9.3}, "Ag 4d": {"electrons_per_atom": 9.3, "centre_eV": -2.77, "lower_mark_eV": -5.1, "upper_mark_eV": -0.8}, "F 2p": {"electrons_per_atom": 5.7, "centre_eV": -3.34, "lower_mark_eV": -4.9, "upper_mark_eV": -2.0}}, "shares_within_0.3_eV_of_the_valence_band_top_percent": {"Ag 4d": 57, "F 2p": 39, "the rest": 3}, "shares_within_0.3_eV_of_the_conduction_band_bottom_percent": {"Ag 4d": 57, "F 2p": 40, "Sr 4d": 1, "the rest": 2}, "shares_of_the_highest_filled_state_percent": {"Ag 4d": 57, "F 2p": 38, "the rest": 4}, "shares_of_the_lowest_empty_state_percent": {"Ag 4d": 58, "F 2p": 38, "Sr 4d": 1, "the rest": 3}}, "ground_state": {"method": "r²SCAN", "program": "our DFT code", "energy_above_hull_meV_per_atom": 54, "magnetic_order": "antiferromagnetic"}, "notes_on_the_results": {"notes": ["The highest energy at which Rb 4p holds most of the states is −9.27 eV, and the next band begins 3.35 eV above that.", "The remaining notes are on the crystal's structure and ground state.", "The crystal's relaxation began in space group P-3m1 with 15 atoms in the primitive cell, and didn't keep that symmetry.", "Without a U, the gap in r²SCAN of a compound with moments on an open d shell can be several times too narrow."]}, "run_times": {"this_property": ["Our DFT code, r²SCAN single point with density of states, 2 runs (30 atoms, 60 k-points, 315-point k-mesh for the density of states, spin-polarised): 88 s to 1.7 min each on 16 vCPUs.", "Of these, the runs added for the analysis of the shells (methods run: r²SCAN) used 23 vCPU-minutes.", "Of these, the runs added for the analysis of the band edges (methods run: r²SCAN) used 27 vCPU-minutes.", "A calculation may also rest on runs that weren't added for it."]}}